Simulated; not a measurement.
{"formula": "La2Rh2O7", "space_group": "Fd-3m", "property": "orbital make-up of the electronic states", "method": {"name": "r²SCAN, with Löwdin's projections of the states", "program": "our DFT code", "known_error": "In our tests on 61 crystals, our DFT code and VASP agreed within 0.05 eV on a centre and 1 point on a share nine times in ten, but another choice of orbitals often changes a share by 10 to 60% of itself, and typically moves a centre by 0.1 eV, or by 0.3 for an early metal's d and 0.7 for a metal's p."}, "notes": ["Our DFT code projects the states on free atoms' orbitals, made orthogonal by Löwdin's method, and our own script averages over energy, so counts and shares are approximate.", "A shell's centre is the mean energy of the middle 80% of its filled states, over all its element's atoms, and its marks are the means around their 10% and 90% points. Its count includes its share of the bonds, so a formally empty shell has one too.", "What a shell has below the lowest energy that is counted, as in the 2s bands of N, O and F, is left out, so its count can be short.", "Energies are from the Fermi level, and states are counted down to −12 eV. A shell may have gaps between its marks, so its centre is a mean and needn't be a level. Weight in a distant band can pull a mark far out, and the centre too.", "Densities of states are of both spins, and are converged to about 5%, except beside narrow peaks and in dips. Those at the Fermi level are averaged over about 0.1 eV, so beside a steep edge they take in its tail.", "The rest of the states lies in shells that aren't named, such as most elements' outer s, or in no orbital, as between the atoms. Most metals' empty p shells aren't projected on, so their neighbours' counts and shares take in part of that weight.", "The d shell of La is wide enough to take in part of the neighbours' states, so its weight in the filled states and at the Fermi level can be too high.", "The f shell of La is empty in the free atom, so its count is mixed in from other states, and its weight in the filled states and at the Fermi level depends much on the projection.", "The remaining notes are on the crystal's structure and ground state.", "Without a U, r²SCAN can turn an insulating oxide or halide with moments into a metal.", "r²SCAN can give a metal moments that are too large, or that the real one lacks, and can choose the wrong order."], "caution": "The crystal's structure or ground state is in some doubt; see the notes after the results.", "structure": {"origin_choice": 2, "cell": {"a": 10.461}, "sites": [["La", "16c", 0, 0, 0], ["Rh", "16d", 0.5, 0.5, 0.5], ["O", "8a", 0.125, 0.125, 0.125], ["O", "48f", 0.4222, 0.125, 0.125]], "relaxed_in": "r²SCAN", "starting_structure": "a calculated one from the Alexandria database"}, "values": {"filled_shells": {"La 5d": {"electrons_per_atom": 1.1, "centre_eV": -3.87, "lower_mark_eV": -5.6, "upper_mark_eV": -1.7}, "La 4f": {"electrons_per_atom": 0.2, "centre_eV": -2.81, "lower_mark_eV": -4.6, "upper_mark_eV": -1.2}, "Rh 4d": {"electrons_per_atom": 7.0, "centre_eV": -3.06, "lower_mark_eV": -6.1, "upper_mark_eV": -0.4}, "O 2p": {"electrons_per_atom": 4.8, "centre_eV": -3.42, "lower_mark_eV": -5.8, "upper_mark_eV": -1.2}}, "states_at_the_fermi_level_per_eV_per_atom": 0.25, "mean_states_per_eV_per_atom_in_ranges_from_the_fermi_level": {"−1.5 to 0 eV": 0.59, "−0.3 to 0 eV": 0.46, "0 to 0.3 eV": 0.17, "0 to 1.5 eV": 0.12}, "shares_at_the_fermi_level_percent": {"Rh 4d": 57, "O 2p": 38, "La 5d": 2, "La 4f": 1, "the rest": 2}, "states_at_the_fermi_level_per_eV_per_atom_of_its_element": {"La 5d": 0.033, "La 4f": 0.008, "Rh 4d": 0.8, "O 2p": 0.15}}, "ground_state": {"method": "r²SCAN", "program": "our DFT code", "energy_above_hull_meV_per_atom": 25, "magnetic_order": "ferromagnetic"}, "notes_on_the_results": {"notes": ["Within 1.5 eV of the Fermi level the density of states, per eV and atom and averaged over about 0.1 eV, is highest (0.92) at −0.35 eV. It stays above half of that from −1.13 to −0.18 eV. Unaveraged, it is under 0.002, as in a gap or a very light band, from about +0.72 to +1.32 eV.", "The remaining notes are on the crystal's structure and ground state.", "The Rh ions lie on a symmetry axis and, by a rough count from the net moment, may have their d level partly filled, and no run started from a Jahn–Teller distortion that alternates from ion to ion. So r²SCAN could have missed a gap that needs such a distortion, or an order of the orbitals or charges.", "The ground state leaves out spin–orbit coupling, which is strong on Rh, and can change or remove the moments, and with them the order and any gap."]}, "run_times": {"this_property": ["Our DFT code, r²SCAN single point with density of states (22 atoms, 6×6×6 k-mesh, 11×11×11 k-mesh for the density of states, spin-polarised): 39 s on 16 vCPUs (AMD EPYC)."]}}